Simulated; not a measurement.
{"material": "amorphous Ge₃₆As₂₀Se₄₄", "nominal_atomic_percent": {"As": 20.0, "Ge": 36.0, "Se": 44.0}, "how_its_cells_were_made": "A learned potential (a NEP) cooled 6 melts of about 100 atoms (starting temperature 1200 K) at 0.7 K/ps, under 0.3 GPa, and another, PET-MAD, annealed them. VASP, in r²SCAN+rVV10 without spin, then relaxed each glass's atoms and volume at 0 K. The melts were cooled under a load, which was chosen to bring six trial glasses near their measured densities. So fast a quench leaves more disorder than a real glass has, and the composition may really crystallise or unmix.", "cell": "Number 3 of 6. One cell's values scatter about the glass's.", "atoms_in_the_cell": {"As": 20, "Ge": 36, "Se": 44}, "structure": {"method": "A learned potential's quench, last relaxed in r²SCAN+rVV10 by our DFT code.", "cubic_cell_side_angstrom": 14.033, "positions_angstrom": {"As": [[13.1, 13.18, 8.64], [11.83, 3.43, 11.94], [9.58, 2.34, 8.81], [13.36, 10.79, 9.02], [3.61, 3.96, 8.53], [0.36, 5.63, 3.65], [12.63, 7.22, 3.81], [11.22, 1.5, 10.45], [0.55, 2.18, 11.32], [5.08, 9.25, 7.45], [10.1, 4.85, 8.75], [2.62, 0.14, 8.05], [1.49, 9.98, 8.01], [4.51, 0.23, 13.92], [1.56, 12.05, 1.76], [1.01, 10.97, 5.81], [7.87, 5.8, 8.4], [8.16, 3.3, 0.35], [10.72, 6.27, 2.12], [9.18, 6.93, 12.18]], "Ge": [[0.01, 1.32, 13.68], [1.54, 0.13, 3.11], [7.33, 6.21, 10.76], [10.28, 2.34, 13.46], [6.56, 13.32, 8.59], [0.71, 13.21, 6.73], [8.29, 11.64, 3.55], [11.35, 5.84, 6.69], [3.42, 4.71, 12.66], [3.27, 3.48, 0.86], [0.99, 0.07, 9.96], [3.92, 4.57, 6.13], [0.25, 10.8, 11.26], [6.18, 11.33, 12.9], [1.38, 6.19, 7.19], [1.88, 2.41, 7.66], [10.77, 5.44, 11.07], [7.18, 9.21, 1.35], [10.6, 10.81, 1.28], [13.39, 3.78, 2.42], [0.68, 12.98, 13.64], [3.99, 12.31, 1.33], [9.02, 13.87, 6.71], [10.09, 4.35, 3.48], [13.3, 8.76, 2.04], [5.99, 3.02, 9.16], [1.71, 6.34, 1.76], [7.37, 3.11, 6.88], [13.79, 7.36, 12.53], [1.18, 2.27, 1.6], [5.87, 11.1, 2.57], [8.6, 8.04, 7.73], [13.82, 4.45, 6.14], [3.35, 11.47, 5.17], [6.24, 9.47, 9.66], [8.72, 5.83, 0.36]], "Se": [[9.3, 5.35, 5.46], [8.1, 10.03, 13.29], [4.95, 1.89, 1.56], [1.64, 8.7, 1.7], [6.57, 4.02, 11.31], [9.58, 12.95, 2.09], [12.73, 6.73, 10.51], [10.62, 1.62, 6.71], [6.95, 8.64, 6.09], [2.16, 3.04, 5.35], [11.87, 0.91, 0.61], [1.48, 8.83, 11.78], [1.05, 5.43, 13.51], [6.82, 0.69, 6.25], [6.59, 6.93, 1.06], [12.16, 8.4, 13.89], [9.28, 11.73, 5.75], [0.08, 8.11, 7.48], [2.43, 5.82, 9.35], [8.58, 9.54, 9.55], [5.9, 4.05, 5.09], [12.79, 11.82, 12.79], [2.05, 12.49, 11.54], [5.5, 0.92, 10.09], [12.08, 4.9, 0.73], [5.61, 11.57, 10.6], [6.77, 13.47, 13.78], [9.35, 0.84, 11.83], [13.86, 0.3, 4.8], [3.64, 13.71, 4.29], [8.29, 3.0, 2.7], [3.24, 6.78, 5.79], [4.16, 10.48, 13.78], [10.84, 8.19, 7.09], [3.78, 5.34, 2.33], [4.34, 9.74, 3.81], [2.88, 2.53, 11.55], [5.44, 7.69, 11.0], [11.85, 2.8, 3.92], [9.05, 13.33, 9.01], [13.73, 3.04, 8.28], [9.03, 9.36, 2.95], [4.86, 11.64, 7.03], [12.57, 10.87, 2.77]]}}, "density": {"method": "The volume that VASP's r²SCAN+rVV10 gave after the learned potential's quench.", "known_error": "It was about 4% under the measured density in 32 chalcogenide glasses and films.", "g_per_cm3": 4.56}, "thermal_conductivity": {"method": "Calculated by the harmonic theory of Allen and Feldman, in r²SCAN+rVV10 without spin, by our plane-wave PAW DFT code. That relaxed the cell's atoms again at its volume, to 0.003 eV/Å, and found its force constants by perturbation theory, at 300 eV and Γ. They were interpolated to 4×4×4 wavevectors. The long-ranged forces of the Born charges are left out in this cell, where the filled and empty levels at that k-point, which may be a defect's, lie within 0.5 eV, and the levels there are smeared by 0.05 eV. A mode's diffusivity sums its couplings to the others by the heat flux, and we gave that sum's delta function a Gaussian's standard deviation of 0.43 meV, which is four spacings of the lower half of the modes. The modes have Bose–Einstein statistics, and the structure is frozen at every temperature. Anharmonicity, the long free paths of sound waves, any electrons' heat and a film's interfaces are left out.", "known_error": "It usually reads low, and it failed its check on changes. For about 35 chalcogenide glasses and films at room temperature, it gave a median of about 0.75 of the measured value, and 0.6 to 1.15 for eight in ten. Most bulk selenides read about 0.7, as did Ge₂Sb₂Te₅, the best-measured film, while one laboratory's films and two Te-rich glasses mostly read high. It followed the changes among bulk Ge–Ga–Se glasses, but among like tellurides it did worse than assuming none. Other temperatures are unchecked, and many such glasses soften or crystallise below 600 K.", "at_300_k_w_per_m_k": 0.168, "along_x_y_and_z_at_300_k_w_per_m_k": [0.144, 0.176, 0.183], "by_temperature_w_per_m_k": {"100 K": 0.149, "150 K": 0.16, "200 K": 0.164, "250 K": 0.166, "300 K": 0.168, "400 K": 0.169, "500 K": 0.17, "600 K": 0.17}}, "run_times": ["r²SCAN+rVV10 relaxation, perturbation theory and Allen–Feldman sums in our DFT code (100 atoms): 937 s on 16 vCPUs (AMD EPYC)."]}